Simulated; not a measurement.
{"formula": "Ni7As", "space_group": "Fm-3m", "property": "orbital make-up of the electronic states", "method": {"name": "r²SCAN, with Löwdin's projections of the states", "program": "our DFT code", "known_error": "In our tests on 61 crystals, our DFT code and VASP agreed within 0.05 eV on a centre and 1 point on a share nine times in ten, but another choice of orbitals often changes a share by 10 to 60% of itself, and typically moves a centre by 0.1 eV, or by 0.3 for an early metal's d and 0.7 for a metal's p."}, "notes": ["Our DFT code projects the states on free atoms' orbitals, made orthogonal by Löwdin's method, and our own script averages over energy, so counts and shares are approximate.", "A shell's centre is the mean energy of the middle 80% of its filled states, over all its element's atoms, and its marks are the means around their 10% and 90% points. Its count includes its share of the bonds, so a formally empty shell has one too.", "Energies are from the Fermi level, and states are counted down to −12 eV, or −17 for As 4s and As 4p. A shell may have gaps between its marks, so its centre is a mean and needn't be a level. Weight in a distant band can pull a mark far out, and the centre too.", "Densities of states are of both spins, and are converged to about 5%, except beside narrow peaks and in dips. Those at the Fermi level are averaged over about 0.1 eV, so beside a steep edge they take in its tail.", "The rest of the states lies in shells that aren't named, such as most elements' outer s, or in no orbital, as between the atoms. Most metals' empty p shells aren't projected on, so their neighbours' counts and shares take in part of that weight.", "The remaining notes are on the crystal's structure and ground state.", "r²SCAN can give a metal moments that are too large, or that the real one lacks, and can choose the wrong order."], "structure": {"cell": {"a": 7.033}, "sites": [["Ni", "4a", 0, 0, 0], ["Ni", "24d", 0, 0.25, 0.25], ["As", "4b", 0.5, 0.5, 0.5]], "relaxed_in": "r²SCAN", "starting_structure": "a calculated one from the Alexandria database"}, "values": {"filled_shells": {"Ni 3d": {"electrons_per_atom": 8.8, "centre_eV": -2.27, "lower_mark_eV": -4.2, "upper_mark_eV": -0.8}, "As 4s": {"electrons_per_atom": 1.7, "centre_eV": -12.8, "lower_mark_eV": -13.8, "upper_mark_eV": -4.5}, "As 4p": {"electrons_per_atom": 3.7, "centre_eV": -6.07, "lower_mark_eV": -8.0, "upper_mark_eV": -2.7}}, "states_at_the_fermi_level_per_eV_per_atom": 0.89, "mean_states_per_eV_per_atom_in_ranges_from_the_fermi_level": {"−1.5 to 0 eV": 1.71, "−0.3 to 0 eV": 1.02, "0 to 0.3 eV": 0.97, "0 to 1.5 eV": 0.58}, "shares_at_the_fermi_level_percent": {"Ni 3d": 88, "As 4p": 4, "As 4s": 1, "the rest": 8}, "states_at_the_fermi_level_per_eV_per_atom_of_its_element": {"Ni 3d": 0.9, "As 4s": 0.044, "As 4p": 0.28}}, "ground_state": {"method": "r²SCAN", "program": "our DFT code", "energy_above_hull_meV_per_atom": 42, "magnetic_order": "ferromagnetic"}, "notes_on_the_results": {"notes": ["Within 1.5 eV of the Fermi level the density of states, per eV and atom and averaged over about 0.1 eV, is highest (2.96) at −1.40 eV. It stays above half of that from −2.83 to −0.78 eV, which reaches beyond those 1.5 eV. Within 1.5 eV of the Fermi level it is lowest (0.30) at +1.15 eV."]}, "run_times": {"this_property": ["Our DFT code, r²SCAN single point with density of states (8 atoms, 9×9×9 k-mesh, 16×16×16 k-mesh for the density of states, spin-polarised): 19 s on 16 vCPUs (AMD EPYC)."]}}